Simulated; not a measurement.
{"formula": "CrSnSe3", "space_group": "P2_1/m", "property": "lattice thermal conductivity", "of": {"temperature_K": 300}, "method": {"name": "the phonons' Boltzmann equation with three-phonon, four-phonon and isotope scattering but none by electrons or spins, and wave-like tunnelling between branches, on forces from r²SCAN+rVV10", "program": "The DFT code, phono3py 4.13 and FourPhonon 1.3, with our own scripts for the force constants", "known_error": "In our test on six metals, against the lattice's part in published calculations that have the electrons' scattering, three came within 15% and three were about 2 to 4 times too high, and four carbides and nitrides that we checked for their high values were 4 to 9 times too high."}, "notes": ["The crystal is taken as perfectly ordered, and any mixing of its elements on one kind of site, as in a solid solution, would usually lower the conductivity, and greatly if their masses differ widely.", "The conductivity is a mean over directions, for the perfect lattice as it is at 0 K, whether or not that survives to this temperature.", "The force constants were fitted to the forces in 142 randomly displaced supercells, without the long-range forces of Born charges, which need a gap.", "Across weak bonds the value is the least sure: in three layered crystals, other random supercells moved it by 11 to 24%, and the ratio of the best direction to the worst by up to 37%.", "The forces are those of the antiferromagnetic state that was calculated, at 0 K. Heat that the spins carry is left out, and so is their scattering of phonons. That scattering would lower the lattice's part, above all where the spins are disordered.", "The strongest bonds set the cubic forces' share, which says little of a loosely held atom.", "The carriers' medians are weighted by the heat that each mode carries, and that of the free path needn't be the product of the other two. These medians follow whichever modes still carry the heat, so more scattering can raise them.", "The carriers' speed along a direction is only its part that way, and the figures that name no direction are of the mean.", "Branches are counted from the lowest at each wavevector.", "The phonons' mesh has 945 wavevectors, and a listed mode's share of the heat is that of all its equivalent wavevectors together. The modes nearest Γ also stand for the longer waves that the mesh misses, so their shares, and those of the lowest frequencies, depend on the mesh.", "Tunnelling between branches is in the conductivity, and is left out of the shares of the heat and of the medians.", "An element's sites are numbered in the order in which the structure lists them.", "The heat capacity and the diffusivity too are the vibrations' alone.", "The supercells' electrons are smeared by 0.2 eV, which weakens any anomaly that comes from the Fermi surface.", "Wavevectors q are in the reciprocal axes of the conventional cell.", "The values leave out spin–orbit coupling.", "The remaining notes are on the crystal's structure and ground state.", "Without a U, r²SCAN+rVV10 can turn an insulating sulfide or selenide with moments into a metal, as r²SCAN did GaV₄S₈ in our tests, though most such metals had no gap in HSE06 either.", "r²SCAN+rVV10 can give a metal moments that are too large, or that the real one lacks, and can choose the wrong order."], "values": {"conductivity_W_per_m_K": 3.8, "conductivity_by_axis_W_per_m_K": {"a": 4.3, "b": 6.2, "c": 1.0}, "isotopically_pure_conductivity_W_per_m_K": 3.9, "conductivity_in_100_nm_grains_W_per_m_K": 2.3, "conductivity_by_axis_within_one_100_nm_grain_W_per_m_K": {"a": 2.4, "b": 4.2, "c": 0.38}, "frequency_below_which_heat_is_carried_in_100_nm_grains_cm-1": {"50%": 49, "90%": 113}, "percent_of_heat_by_the_lowest_three_branches_in_100_nm_grains": 60, "lattice_thermal_diffusivity_mm2_per_s": 2.3, "isochoric_heat_capacity_MJ_per_m3_K": 1.68, "heat_carriers": {"median_free_path_nm": 60, "median_speed_km_per_s": 2.1, "median_lifetime_ps": 22, "percent_of_heat_capacity_that_carries_half_the_heat": 0.84}, "heat_carriers_along_the_best_direction": {"median_speed_km_per_s": 1.7, "median_lifetime_ps": 15, "percent_of_heat_capacity_that_carries_half_the_heat": 1.2}, "heat_carriers_along_the_worst_direction": {"median_speed_km_per_s": 1.4, "median_lifetime_ps": 110, "percent_of_heat_capacity_that_carries_half_the_heat": 0.04}, "frequency_below_which_heat_is_carried_cm-1": {"50%": 35, "90%": 96}, "percent_of_heat_by_frequency_cm-1": {"0 to 20": 14, "20 to 40": 42, "40 to 60": 20, "60 to 80": 8, "80 to 100": 7, "100 to 120": 4, "over 120": 5}, "percent_of_heat_by_branch": {"1": 19, "2": 25, "3": 28, "4": 7, "5": 3, "6": 2, "7 to 30": 15}, "modes_that_carry_the_most_heat": [{"branch": 3, "at": "q = (0, 1/15, 1/7)", "equivalent_wavevectors": 4, "frequency_cm-1": 27, "speed_km_per_s": 3.9, "lifetime_ps": 67, "percent_of_heat": 3.4}, {"branch": 3, "at": "q = (0, 1/15, 0)", "equivalent_wavevectors": 2, "frequency_cm-1": 25, "speed_km_per_s": 4.2, "lifetime_ps": 89, "percent_of_heat": 3.3}, {"branch": 3, "at": "q = (1/9, 0, 0)", "equivalent_wavevectors": 2, "frequency_cm-1": 25, "speed_km_per_s": 4.4, "lifetime_ps": 72, "percent_of_heat": 2.6}, {"branch": 3, "at": "q = (0, 0, 1/7)", "equivalent_wavevectors": 2, "frequency_cm-1": 14, "speed_km_per_s": 2.6, "lifetime_ps": 200, "percent_of_heat": 2.3}, {"branch": 3, "at": "q = (1/9, 1/15, 0)", "equivalent_wavevectors": 4, "frequency_cm-1": 34, "speed_km_per_s": 4.0, "lifetime_ps": 33, "percent_of_heat": 1.8}, {"branch": 3, "at": "q = (1/9, 0, 1/7)", "equivalent_wavevectors": 2, "frequency_cm-1": 27, "speed_km_per_s": 4.0, "lifetime_ps": 57, "percent_of_heat": 1.5}, {"branch": 3, "at": "q = (1/9, 0, −1/7)", "equivalent_wavevectors": 2, "frequency_cm-1": 26, "speed_km_per_s": 4.0, "lifetime_ps": 53, "percent_of_heat": 1.3}, {"branch": 1, "at": "q = (0, 1/15, 1/7)", "equivalent_wavevectors": 4, "frequency_cm-1": 14, "speed_km_per_s": 1.9, "lifetime_ps": 120, "percent_of_heat": 1.3}], "heat_capacity_weighted_anharmonic_linewidth_percent_of_frequency": 1.3, "cubic_forces_at_classical_thermal_displacements_percent_of_harmonic": 19, "four_phonon_percent_of_heat_carrying_phonons_scattering": 9, "tunnelling_percent_of_conductivity": 2}, "structure": {"cell": {"a": 6.701, "b": 3.796, "c": 9.208, "beta": 89.25}, "sites": [["Cr", "2e", 0.0767, 0.25, 0.3313], ["Sn", "2e", 0.4257, 0.25, 0.7038], ["Se", "2e", 0.0627, 0.25, 0.8197], ["Se", "2e", 0.3756, 0.25, 0.1579], ["Se", "2e", 0.7732, 0.25, 0.5095]], "relaxed_in": "r²SCAN+rVV10", "starting_structure": "a calculated one from the Alexandria database"}, "ground_state": {"method": "r²SCAN+rVV10", "program": "dft", "energy_above_hull_meV_per_atom": 39, "magnetic_order": "antiferromagnetic"}, "notes_on_the_results": {"notes": ["In r²SCAN+rVV10 the crystal has no gap, or one of under 0.1 eV. Heat that electrons carry, which is most of a good metal's, is left out, and so is their scattering of phonons. In our test, InAs, InSb and black phosphorus, whose calculated gaps are under 0.1 eV, came within 13% of their measured conductivities. Cu, TiC and θ-TaN came within 15% of the lattice's part in published calculations that have that scattering, but W was 4 times as high. Al was about 2 to 3.5 times as high as published even without it. TiN, HfN, TaC and NbC, which were checked for their high values, were 4 to 9 times as high as published lattice parts.", "The conductivity would be 11% higher without four-phonon scattering, and 4% lower in the relaxation-time approximation.", "Our own correction for the longest sound waves, which phono3py's mesh samples poorly, gives 12% of the conductivity.", "The grains' walls are taken to scatter every phonon. The conductivity in grains includes 0.07 W/(m K) of tunnelling, which was calculated again with the walls' scattering added to the modes' widths. The values by axis within one grain include tunnelling.", "By the fitted force constants, the lowest optical mode at Γ is 44 cm⁻¹, moving the atoms mostly along b, with 62% of its kinetic energy on Sn and 36% on Se (29% on Se2); and the lowest mode of the waves that double the cell, at q = (0, 0, 1/2), is 15 cm⁻¹, moving the atoms mostly along b, with 58% of its kinetic energy on Se (20% on Se3 and 19% on Se1), 29% on Sn and 13% on Cr. Under 40 cm⁻¹ the fit can be off by tens of cm⁻¹, and can hide a weak instability. A mode can be low because its atoms are heavy, so these shares needn't show which atom is held most loosely.", "A separate calculation of its harmonic spectrum, by frozen waves, found no imaginary mode at its own wavevectors."]}, "run_times": {"this_property": ["Drawing of randomly displaced supercells: 1 s on 4 vCPUs (Intel Xeon).", "r²SCAN+rVV10 single point, 146 runs (spin-polarised): from 23 s (30 atoms, 36 k-points) to 3.2 min (30 atoms, 80 k-points) on 16 vCPUs, summing to 3.0 h.", "phono3py and FourPhonon, phonon Boltzmann transport with three-phonon scattering and randomly sampled four-phonon processes, after a fit of force constants to given forces (10 atoms, 945 three-phonon q-points): 6.7 min on 16 vCPUs (AMD EPYC).", "Together these used 49 vCPU-hours."]}}